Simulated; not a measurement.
{"formula": "LaY3O6", "space_group": "Ia-3", "property": "spin–orbit splittings at the band edges", "method": {"name": "r²SCAN with spin–orbit coupling", "program": "dft", "known_error": "In our tests on 11 semiconductors with no atom heavier than tellurium, r²SCAN's split-off energies were typically 5% under the measured ones (in Carrier and Wei, arXiv:cond-mat/0403409), while its gaps are usually too narrow, and its spin splittings have had only one test against measurement (Sakano et al., arXiv:1205.3005)."}, "notes": ["The bands, and so the gap, were made self-consistent with spin–orbit coupling, with no atom moved.", "The crystal has an inversion, which with time reversal keeps every level twofold, so no band's spins are split.", "The remaining notes are on the crystal's structure and ground state.", "The gap in r²SCAN is typically 20 to 30% too narrow, by our tests."], "values": {"r²SCAN_gap_without_the_coupling_eV": 4.53, "r²SCAN_gap_with_the_coupling_eV": 4.49, "valence_top_at": "H", "conduction_bottom_at": "Γ", "valence_spin_splitting_meV": 0, "valence_spin_splitting_coefficient_α_eV_Å": 0, "conduction_spin_splitting_meV": 0, "conduction_spin_splitting_coefficient_α_eV_Å": 0}, "structure": {"cell": {"a": 10.801}, "sites": [["La", "8a", 0, 0, 0], ["Y", "24d", 0.2787, 0, 0.25], ["O", "48e", 0.1046, 0.1466, 0.6312]], "relaxed_in": "r²SCAN", "starting_structure": "an ordered model of a disordered alloy, made by putting other elements into a structure from the Materials Project or the Crystallography Open Database and relaxing it with the learned potential PET-OMat"}, "ground_state": {"method": "r²SCAN", "program": "dft", "energy_above_hull_meV_per_atom": 26, "magnetic_order": "none"}, "notes_on_the_results": {"notes": ["Without the coupling, neither edge is a threefold level that lies clear of the other bands, so no split-off energy is given."]}, "run_times": {"this_property": ["r²SCAN+SOC single point with band energies (40 atoms, 3×3×3 k-mesh, with a search for the band edges over many further k-points): 28 s on 16 vCPUs (AMD EPYC)."]}}